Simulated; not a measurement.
{"formula": "CaSnB12", "space_group": "Fm-3m", "property": "refractive index and optical absorption", "method": {"name": "r²SCAN by independent particles, moved to HSE06's gap, without excitons, local fields, phonons or spin–orbit coupling", "program": "dft", "known_error": "In our tests on 54 crystals with direct gaps over 1.2 eV, it missed the refractive index measured below the gap by 3% on average, while Abbe numbers were about a quarter too high, and absorption near the edge was often only half the measured."}, "caution": "Some of these results are doubtful; see the notes after them.", "structure": {"cell": {"a": 8.333}, "sites": [["Ca", "4a", 0, 0, 0], ["Sn", "4b", 0.5, 0.5, 0.5], ["B", "48g", 0.1011, 0.25, 0.25]], "relaxed_in": "r²SCAN", "starting_structure": "a calculated one from the Alexandria database"}, "values": {"refractive_index_at_long_wavelengths": 3.11, "electronic_permittivity": 9.7, "refractive_index_at_589_nm": 3.45, "abbe_number": null, "onset_of_direct_absorption_at_1_per_μm_eV": 2.6, "onset_above_band_gap_eV": 1.71, "onset_of_direct_absorption_at_10_per_μm_eV": 3.27, "direct_absorption_at_589_nm_per_μm": 0.029, "efficiency_of_an_ideal_solar_cell_0.5_μm_thick_by_direct_absorption_percent": 3.4}, "ground_state": {"method": "r²SCAN", "program": "dft", "energy_above_hull_meV_per_atom": 104, "magnetic_order": "none"}, "notes_on_the_results": {"notes": ["Every transition is moved up by 0.40 eV, which makes the least direct gap 0.89 eV, as in HSE06. That is also its band gap.", "The transition across r²SCAN's least direct gap, at X, is forbidden or nearly so: its Kane energy 2|p|²/m is under 0.01 eV. The first transition at that point whose mean Kane energy is 1 eV or more lies 2.95 eV higher.", "Direct absorption that is under 1 per μm, but can still matter in a thick piece, begins at the least direct gap of 0.89 eV.", "Up to 8 eV, the mean ε₂, smoothed by 0.1 eV, has peaks of 21 at 3.9 eV and 8.0 at 6.7 eV.", "Light of 589 nm lies above the direct gap, so the index there is the real part of a complex one, which we haven't tested and which can change fast with the wavelength. The index rises by 0.3205 from 656 to 486 nm, for an Abbe number of 7.7, which doesn't count, since the crystal absorbs at or near those wavelengths.", "Sunlight (AM1.5G) offers 52.1 mA/cm² above the band gap of 0.89 eV, of which a film 500 nm thick on a mirror, with no reflection at its front, absorbs 6.7. With only the radiative loss of a perfect absorber with that gap, a film's efficiency would be 3.4%.", "The onsets share the error of HSE06's gap. In our tests on 27 semiconductors to which it gave under 1 eV, HSE06 missed the measured gap by 0.2 eV on average.", "The remaining notes are on the crystal's structure and ground state.", "In r²SCAN, a gap as narrow as this crystal's is often half the real one, or less."]}, "run_times": {"this_property": ["HSE06 single point with band energies (14 atoms, 5×5×5 k-mesh, bands at 1 k-point): 10 s on 16 vCPUs (AMD EPYC).", "r²SCAN single point with independent-particle optics (14 atoms, 6×6×6 k-mesh, 71 bands, k·p interpolation between the k-points): 12 s on 4 vCPUs (AMD EPYC).", "r²SCAN single point with independent-particle optics (14 atoms, 6×6×6 k-mesh, 1 k-point for the optics, 22 empty bands): 4 s on 4 vCPUs (AMD EPYC).", "Together these used 3.7 vCPU-minutes."]}}